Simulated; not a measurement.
{"formula": "BaSb2Se4", "space_group": "P2_1/c", "property": "point defect", "of": {"defect": "Ba on Sb's site", "site": ["Sb", "4e", 0.3956, 0.0347, 0.5936]}, "method": {"name": "DD-RSH-CAM supercell at one k-point, with the atoms held where r²SCAN+rVV10 left them after a search in PBEsol, and corrected for its size", "program": "VASP 6.6.1, with our DFT code for the band gap and the permittivities, and pydefect 0.10.1 for the correction"}, "notes": ["This Ba has no valence electron left to give once the defect's charge is −1, so at +1 the further holes are on the host's atoms. Only the nearest neighbours are listed, so longer bonds may be left out.", "The remaining notes are on the crystal's structure and ground state.", "The gap in r²SCAN+rVV10 is typically 20 to 30% too narrow, by our tests."], "caution": "Some of these results are doubtful; see the notes after them.", "structure": {"cell": {"a": 8.572, "b": 20.863, "c": 12.495, "beta": 132.21}, "sites": [["Ba", "4e", 0.1572, 0.1913, 0.1053], ["Ba", "4e", 0.3378, 0.7039, 0.8951], ["Sb", "4e", 0.0106, 0.5058, 0.3551], ["Sb", "4e", 0.1611, 0.6224, 0.1422], ["Sb", "4e", 0.3773, 0.1108, 0.882], ["Sb", "4e", 0.3956, 0.0347, 0.5936], ["Se", "4e", 0.0168, 0.0362, 0.6654], ["Se", "4e", 0.1906, 0.6454, 0.3595], ["Se", "4e", 0.2017, 0.2172, 0.8564], ["Se", "4e", 0.2321, 0.1553, 0.5717], ["Se", "4e", 0.2343, 0.5879, 0.6787], ["Se", "4e", 0.3174, 0.7301, 0.1461], ["Se", "4e", 0.3643, 0.0584, 0.0695], ["Se", "4e", 0.3978, 0.0758, 0.3967]], "relaxed_in": "r²SCAN+rVV10", "starting_structure": "a measured one from the Crystallography Open Database"}, "values": {"host_band_gap_eV": 1.74, "stable_charges": [1, -1], "further_charges_may_be_stable": true, "transition_levels": [{"charges": "+1/-1", "above_valence_band_eV": 0.17, "below_conduction_band_eV": 1.57}]}, "ground_state": {"method": "r²SCAN+rVV10", "program": "our DFT code", "energy_above_hull_meV_per_atom": 0, "magnetic_order": "none"}, "notes_on_the_results": {"notes": ["Charges from +1 to −1 were calculated, in a supercell of 112 atoms whose images lie 12.5 Å apart. There, at one mean-value k-point, away from Γ, VASP relaxed eleven defect structures with PBEsol, and then, with r²SCAN+rVV10, the best at each charge that the defect held. A relaxation stops, often at its first step in the second functional, once it is predicted to gain under 4 meV more in the first or 8 meV in the second, and that gain is counted. One that runs out of steps may have up to 50 meV left. The size correction (after Kumagai and Oba) uses a static permittivity of 17 to 50 by axis. Of three sites it is on the one that is lowest at a charge of −1, by 0.44 and 0.61 eV in PBEsol. Its other charges were started only there, and on another site its levels may differ. Of the four sites that Sb has, only three were calculated.", "VASP then ran DD-RSH-CAM on three of the defect's structures and on the perfect cell, with the atoms held. Those are the states that were stable in r²SCAN or might become so, and the hybrid hasn't tested any other charge. The valence-band top is the perfect cell's highest level, moved by r²SCAN's step from its k-point to the true top, and the gap of 1.7 eV is DD-RSH-CAM's by our DFT code. These values leave out spin–orbit coupling, which narrows the ground state's gap by 0.07 eV. DD-RSH-CAM's share of exact exchange falls from 100% at short range to 10% at long range, which is the inverse of the crystal's electronic permittivity, and is half way between at 0.4 Å.", "As the Fermi level rises through the gap, the defect's charge goes from +1 to −1. (+1/−1) lies 0.17 eV above the valence-band top and 1.57 eV below the conduction-band bottom. It takes more than one electron at once, but there the charge 0 lies 0.02 eV higher, so near that a negative U isn't shown.", "Counting from the valence-band top, the study from r²SCAN+rVV10's energies, in HSE06's gap of 1.6 eV, has (0/−1) not settled.", "At a charge of −1, it has 7 Se at 3.17 to 3.40 Å and 2 Sb at 3.58 to 3.69 Å, where Sb had 5 Se at 2.62 to 3.13 Å, and lies 0.8 Å off the site. At a charge of +1, it has 7 Se at 3.15 to 3.35 Å and 2 Sb at 3.56 to 3.66 Å, where Sb had 5 Se at 2.62 to 3.13 Å, and lies 1.0 Å off the site, and 2 Se atoms have moved 0.8 to 0.9 Å off their sites, and two Se have formed a bond of 2.41 Å."], "on_the_method": {"known_error": "This sort of defect wasn't checked systematically, but donors' levels deeper than 0.1 eV were 0.4 eV from measured ones on average, and anion vacancies' 0.2 eV."}}, "run_times": {"this_property": ["Our DFT code, r²SCAN DFPT permittivity and Born charges with their ground state (56 atoms, 12 k-points, further k-points of its own for the field's response): 9.8 min on 16 vCPUs (Intel Xeon).", "Our DFT code, RPA@r²SCAN dielectric matrix at one q-point with its ground state (56 atoms, 1 k-point, 6,904 empty bands, 100 eV screening cutoff): 32 min on 16 vCPUs (Intel Xeon).", "Our DFT code, DD-RSH-CAM single point (56 atoms, 4 k-points): 27 min on 32 vCPUs (Intel Xeon).", "Our DFT code, DD-RSH-CAM's screened stand-in single point with band energies (56 atoms, 4 k-points, bands at 3 k-points): 91 min on 32 vCPUs (Intel Xeon).", "Our DFT code, r²SCAN single point, 2 runs (56 atoms): 21 s (8 k-points) and 43 s (24 k-points) on 16 vCPUs (AMD EPYC).", "Our DFT code, r²SCAN single point with band energies, 6 runs (56 atoms, 8 k-points): from 32 s (bands at 11 k-points) to 1.9 min (bands at 53 k-points) on 16 vCPUs (AMD EPYC), summing to 7.0 min.", "Our DFT code, r²SCAN single point with band energies (56 atoms, 16 k-points, bands at 4 k-points): 3.2 min on 4 vCPUs (Intel Xeon).", "Our DFT code, HSE06 single point with band energies (56 atoms, 4 k-points, bands at 3 k-points): 95 min on 32 vCPUs (Intel Xeon).", "Our DFT code, r²SCAN DFPT Γ-point phonons, permittivity and Born charges with their ground state (56 atoms, 12 k-points, further k-points of its own for the field's response): 17 min on 16 vCPUs (AMD EPYC).", "Our DFT code, r²SCAN DFPT Γ-point phonons with their ground state (56 atoms, 36 k-points): 32 s on one H100 GPU.", "pydefect, finite-size charge corrections, 20 runs: 2 to 7 s each on 4 vCPUs, summing to 62 s.", "Its runs, timed or not, include those on the perfect crystal, and the semilocal search for the defect's structures."]}}